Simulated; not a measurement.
{"formula": "Tm2V2O7", "space_group": "Fd-3m", "property": "band gap", "method": {"name": "HSE06, without phonons or spin–orbit coupling", "program": "our DFT code", "known_error": "In our tests on seven magnetic oxides of Ti or V, HSE06's gap was 0.9 to 2.2 eV wider than the measured one."}, "notes": ["The least direct gap is taken within one spin.", "Real 4f levels can lie within the gap, and absorb light below it.", "HSE06 can hold up moments and open a false gap in a compound that is really a metal, as many with one d electron or a mixed valence are.", "The remaining notes are on the crystal's structure and ground state.", "Tm is calculated as trivalent, with its 4f electrons held in the core, so their moment and levels are left out. Its PAW file is pslibrary's, regenerated with an added f projector that was set by agreement with VASP.", "Tm's empty 4f level may really lie below the conduction band, and narrow the gap.", "r²SCAN+U can choose the wrong magnetic order, or give one to a crystal that really has none.", "A U can give moments to a compound with one d electron that really has none, as it does the metal SrVO₃, and VO₂, whose ions really pair."], "caution": "The crystal's structure or ground state is in some doubt; see the notes after the results.", "structure": {"origin_choice": 2, "cell": {"a": 9.903}, "sites": [["Tm", "16c", 0, 0, 0], ["V", "16d", 0.5, 0.5, 0.5], ["O", "8a", 0.125, 0.125, 0.125], ["O", "48f", 0.4176, 0.125, 0.125]], "relaxed_in": "r²SCAN+U (U = 1 eV on V)", "starting_structure": "a calculated one from the Materials Project"}, "values": {"band_gap_eV": 2.09, "gap_type": "indirect", "valence_top_at": "W", "conduction_bottom_at": "Γ", "least_direct_gap_eV": 2.46, "least_direct_gap_at": "Γ", "sizes_of_the_largest_moments_within_atomic_spheres_μB": {"V": 0.82}}, "ground_state": {"method": "r²SCAN+U", "program": "our DFT code", "energy_above_hull_meV_per_atom": 33, "band_gap_eV": 0.55, "magnetic_order_without_4f_moments": "ferromagnetic"}, "notes_on_the_results": {"notes": ["Both edges belong to the majority spin.", "The remaining notes are on the crystal's structure and ground state.", "Learned potentials relaxed some other structures of this formula and put them higher, and DFT didn't calculate them, so one may still be lower."]}, "run_times": {"this_property": ["Our DFT code, HSE06 single point with band energies (22 atoms, 3×3×3 k-mesh, bands at 4 k-points, spin-polarised): 3.1 min on 16 vCPUs (AMD EPYC)."]}}